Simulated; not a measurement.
{"formula": "Rb2SrThS4", "space_group": "P2/m", "property": "point defect", "of": {"defect": "Th on Sr's site"}, "method": {"name": "HSE06 supercell at one k-point, with the atoms held where r²SCAN+rVV10 left them after a search in PBEsol, and corrected for its size", "program": "VASP 6.6.1, with our DFT code for the band gap and the permittivities, and pydefect 0.10.1 for the correction"}, "notes": ["Charges from +2 to −2 were calculated, in a supercell of 48 atoms whose images lie 11.3 Å apart. There, at one mean-value k-point, away from Γ, VASP relaxed 20 defect structures with PBEsol, and then, with r²SCAN+rVV10, the best at each charge that the defect held. A relaxation stops, often at its first step in the second functional, once it is predicted to gain under 4 meV more in the first or 8 meV in the second, and that gain is counted. One that runs out of steps may have up to 50 meV left. The size correction (after Kumagai and Oba) uses a static permittivity of 7.2 to 12.3 by axis.", "Each charge's spin was chosen at a k-point that splits degenerate levels, and in PBEsol unless another came close there, so a higher one may be the true one. Only the nearest neighbours are listed, so longer bonds may be left out.", "The remaining notes are on the crystal's structure and ground state.", "The gap in r²SCAN+rVV10 is typically 20 to 30% too narrow, by our tests."], "caution": "Some of these results are doubtful; see the notes after them.", "values": {"host_band_gap_eV": 3.2, "stable_charges": null, "transition_levels": [{"charges": "+2/+1", "above_valence_band_eV": null, "below_conduction_band_eV": null}, {"charges": "+1/0", "above_valence_band_eV": null, "below_conduction_band_eV": null}]}, "structure": {"cell": {"a": 7.405, "b": 4.277, "c": 7.987, "beta": 107.87}, "sites": [["Rb", "1a", 0, 0, 0], ["Rb", "1e", 0.5, 0.5, 0], ["Sr", "1f", 0, 0.5, 0.5], ["Th", "1g", 0.5, 0, 0.5], ["S", "2m", 0.2556, 0, 0.701], ["S", "2n", 0.2831, 0.5, 0.3007]], "relaxed_in": "r²SCAN+rVV10", "starting_structure": "a calculated one from the Alexandria database"}, "ground_state": {"method": "r²SCAN+rVV10", "program": "our DFT code", "energy_above_hull_meV_per_atom": 1, "magnetic_order": "none"}, "notes_on_the_results": {"notes": ["VASP then ran HSE06 on five of the defect's structures and on the perfect cell, with the atoms held. Those are the states that were stable in r²SCAN or might become so, with any other spin that lay lowest in PBEsol but that neither of the two could hold, and the hybrid hasn't tested any other charge. The valence-band top is the perfect cell's highest level, moved by r²SCAN's step from its k-point to the true top, and the gap of 3.2 eV is HSE06's by our DFT code. These values leave out spin–orbit coupling, which hardly changes the ground state's gap.", "As the Fermi level rises through the gap, the defect's charge seems to go from +2 to +1, then 0. (+2/+1) isn't settled: at a charge of +1, the study in r²SCAN, with self-interaction taken out, traps its electron, and the hybrid binds it less than that study does, and by under 0.6 eV if at all, on a structure from that study. Whatever that state's energy, the charges +2 and 0 cross 3.03 eV above the valence-band top and 0.17 eV below the conduction-band bottom. (+1/0) isn't settled: at a charge of +1, the study in r²SCAN, with self-interaction taken out, traps its electron, and the hybrid binds it less than that study does, and by under 0.6 eV if at all, on a structure from that study. The charge of 0 may not be stable at all, since the state at a charge of +1 may lie lower. No negative state was found to be stable in the gap (though the crossing (0/−1) lies only 0.26 eV inside the conduction band).", "Counting from the valence-band top, the study from r²SCAN+rVV10's energies, in the same gap, has (+2/+1) at 2.55 eV; (+1/0) not settled. That study's energy at a charge of +1 isn't plain r²SCAN's, whose self-interaction tends to spread a carrier. The trapped electron's energy is taken from its orbital, as calculated in the same structure without that carrier.", "At a charge of +2, it has 6 S at 2.80 to 2.86 Å, where Sr had 6 S at 2.98 Å. At a charge of 0, with two unpaired electrons and 78% of the atoms' spin on five Th, it has 6 S at 2.84 to 2.87 Å, where Sr had 6 S at 2.98 Å.", "With self-interaction taken out, the study in r²SCAN traps an electron 0.65 eV from the conduction-band bottom, at a charge of +1. Methods can differ by half an eV or more on such a carrier, even on one structure.", "Where Th has a partly filled d or f shell, its levels are less sure, since its structures and spins come from semilocal functionals, and a hybrid too can misplace such a shell. Much of the conduction-band bottom lies on Th, whose 5f levels r²SCAN+rVV10 misplaces, so the defect's levels are less sure than usual.", "These further numbers aren't settled. A state at a charge of +1 isn't counted, since a carrier is bound less than in r²SCAN with its self-interaction taken out. If it is counted, then by HSE06's own states, at +2, +1, 0 and −1, (+2/+1) lies 0.35 eV below the conduction-band bottom, and (+1/0) lies 0.00 eV below the conduction-band bottom.", "HSE06 often makes so wide a gap too narrow, by a few tenths of an eV or, in the widest, by over 2 eV, so levels may lie further from one edge or both than is given, and one just inside the true gap may be missed."], "on_the_method": {"known_error": "This sort of defect wasn't checked systematically, but donors' levels deeper than 0.1 eV were 0.3 eV from measured ones on average, and anion vacancies' 0.5 eV."}}, "run_times": {"this_property": ["Our DFT code, r²SCAN single point, 2 runs (8 atoms): 8 s (36 k-points) and 12 s (168 k-points) on 4 vCPUs.", "Our DFT code, r²SCAN single point with band energies, 3 runs (8 atoms): from 12 s (36 k-points, bands at 30 k-points) to 15 s (36 k-points, bands at 108 k-points) on 4 vCPUs, summing to 40 s.", "Our DFT code, HSE06 single point with band energies (8 atoms, 48 k-points, bands at 4 k-points): 67 s on 16 vCPUs (Intel Xeon).", "Our DFT code, r²SCAN DFPT Γ-point phonons, permittivity and Born charges with their ground state (8 atoms, 60 k-points, further k-points of its own for the field's response): 36 s on 16 vCPUs (Intel Xeon).", "pydefect, finite-size charge corrections, 28 runs: 1 to 4 s each on 4 vCPUs (AMD EPYC), summing to 68 s.", "Its runs, timed or not, include those on the perfect crystal, and the semilocal search for the defect's structures."]}}